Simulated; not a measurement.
{"formula": "PaPo2", "space_group": "Immm", "property": "plasma frequency and Fermi velocity", "method": {"name": "r²SCAN+rVV10", "program": "The DFT code and BoltzTraP2 26.3.1", "known_error": "In our tests on 28 metals, its plasma frequencies missed the measured ones by 13% in the median and were mostly too high, most of all in the magnets Fe and FeSn, at 1.7 and 2.6 times the measured."}, "notes": ["The sums over the Fermi surface are at 300 K, without spin–orbit coupling. The plasma frequency is Drude's, unscreened. All electrons are taken to have one mean free path λ, which isn't calculated. Correlations that make electrons heavier are left out.", "In reality an actinide's 5f bands are much changed by spin–orbit coupling and by correlation, which are left out, so these figures are only a rough guide wherever those bands reach the Fermi level.", "These are the figures of the magnetic order that is given, and can change much with that order.", "The remaining notes are on the crystal's structure and ground state.", "Nearly all the compounds of Po from which the hull is built are copies of like elements' compounds, so a missing competing phase is likelier than usual.", "Few compounds of Pa have been made, so a missing competing phase is likelier than usual.", "A partly filled 5f shell has several states in r²SCAN, and a calculation can end in one that is up to 0.1 eV per atom above the lowest, with another gap and another ranking of the magnetic orders. In our tests, r²SCAN's volumes for metals with moments on uranium, plutonium or americium ran from 6% too small to 15% too large.", "The ground state's moments on protactinium are the spins alone, without the orbital moments that spin–orbit coupling brings. The real moments on protactinium, and their order, may be quite different, and in many such metals they vanish.", "DFT can miss strong correlation in the 5f bands of protactinium, so the real states at the Fermi level may be quite different.", "r²SCAN+rVV10 can give a metal moments that are too large, or that the real one lacks, and can choose the wrong order."], "caution": "Some of these results are doubtful; see the notes after them.", "structure": {"cell": {"a": 4.253, "b": 6.506, "c": 14.47}, "sites": [["Pa", "4i", 0, 0, 0.3683], ["Po", "4g", 0, 0.2476, 0], ["Po", "4j", 0.5, 0, 0.2028]], "relaxed_in": "r²SCAN+rVV10", "starting_structure": "a guess, made by putting other elements into another crystal's structure, with its cell estimated from like compounds, by learned potentials and a fit to DFT's volumes"}, "values": {"plasma_frequency_eV": 1.6, "rms_fermi_velocity_1e5_m_per_s": 3.07, "resistivity_times_mean_free_path_1e-16_ohm_m2": 116, "lowest_plasma_frequency_eV": 0.19, "highest_plasma_frequency_eV": 2.72, "resistivity_times_mean_free_path_along_best_axis_1e-16_ohm_m2": 49.1, "resistivity_times_mean_free_path_along_worst_axis_1e-16_ohm_m2": 917}, "ground_state": {"method": "r²SCAN+rVV10", "program": "dft", "energy_above_hull_meV_per_atom": 0, "magnetic_order": "antiferromagnetic", "kind_of_order_is_decided_in_this_method": false}, "notes_on_the_results": {"notes": ["The plasma frequency is 2.72 eV along b, 0.53 along a and 0.19 along c, with a root mean square of 1.60. On their own k-mesh, these sums have 0.35 states per eV and atom at the Fermi level.", "The resistivity times λ is 49.1 × 10⁻¹⁶ Ω m² along b, 227 along a and 917 along c, with a harmonic mean of 116.", "A plasma frequency under 0.2 eV may be mostly the k-mesh's noise.", "A check of the slopes at some points suggests that the interpolation makes the plasma frequency about 4% too high.", "Its free electrons move almost only along one direction. Such a metal often opens a gap by a Peierls distortion, which needs a larger cell or less symmetry than the relaxation allows.", "The remaining notes are on the crystal's structure and ground state.", "Rough estimates put some other structures of this formula higher. They rest partly on a stored DFT result in the DFT code's r²SCAN+D4, shifted by a fit to the scale of the DFT code's r²SCAN+rVV10, and partly on structures that a learned potential relaxed, and DFT didn't.", "The magnetic order is undecided, since the lowest states are too close to rank with confidence.", "Spin–orbit coupling takes the ground state's density of states at the Fermi level from 0.51 to 0.72 per eV per atom. So large a change may come from a sharp peak, and is then unreliable."]}, "run_times": {"this_property": ["r²SCAN+rVV10 single point with band energies, 28 runs (12 atoms, 240 k-points, spin-polarised): from 2.3 min (bands at 64 k-points) to 16 min (bands at 392 k-points) on 16 vCPUs, summing to 3.2 h.", "BoltzTraP2, band interpolation and Boltzmann transport, 5 runs (12 atoms, 14 bands): from 4 s (392 irreducible k-points) to 51 s (2,999 irreducible k-points) on 4 vCPUs (AMD EPYC), summing to 75 s.", "BoltzTraP2, band interpolation and Boltzmann transport (12 atoms, 14 bands, 8,750 irreducible k-points): 4.0 min on 32 vCPUs (AMD EPYC).", "Together these used 53 vCPU-hours."]}}